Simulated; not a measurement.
{"formula": "C32H22CuN8O4S4", "space_group": "P1", "property": "magnetic ground state among collinear orders", "method": {"name": "r²SCAN+rVV10", "program": "dft", "known_error": "On insulators without a U in our tests, it told rightly whether a magnet has a net moment or is an antiferromagnet in 124 of 135, missed measured ordered moments by 0.4 μB on average, and gave an order to 9 of 22 that really have none. Its competing phases and elements may have used any of our builds. Put on one zero, their energies agreed within 0.13 meV per atom in nine of ten, but about one magnetic run in fifty ended in another state."}, "notes": ["The moments are spins alone, and a site's is that within a sphere whose radius is about 0.4 of its atom's shortest bond.", "A label such as S1 counts that element's sites, in the structure's order.", "Without a U, the gap in r²SCAN+rVV10 of a compound with moments on an open d shell can be several times too narrow."], "caution": "Some of these results are doubtful; see the notes after them.", "values": {"magnetic_order": "ferromagnetic", "kind_of_order_is_decided_in_this_method": false, "net_moment_μB_per_formula_unit": 1.0, "magnetisation_T": 0.015, "site_moments_μB": {"Cu": 0.4, "S1": 0.05, "S2": 0.05, "S3": 0.05, "S4": 0.05}, "list_of_orders": [{"order": "spins opposed in none of the Cu–Cu pairs at 6.70 Å, all at 10.44 Å and all at 11.80 Å", "energy_meV_per_magnetic_atom": -0.3}, {"order": "spins opposed in all of the Cu–Cu pairs at 6.70 Å, all at 10.44 Å and all at 11.80 Å", "energy_meV_per_magnetic_atom": -0.3}, {"order": "spins opposed in none of the Cu–Cu pairs at 6.70 Å, all at 10.44 Å and none at 11.80 Å", "energy_meV_per_magnetic_atom": -0.2}, {"order": "spins opposed in all of the Cu–Cu pairs at 6.70 Å, all at 10.44 Å and none at 11.80 Å", "energy_meV_per_magnetic_atom": -0.2}, {"order": "parallel spins", "energy_meV_per_magnetic_atom": 0}]}, "structure": {"cell": {"a": 6.695, "b": 10.437, "c": 11.798, "alpha": 74.71, "beta": 87.37, "gamma": 77.87}, "sites": [["Cu", "1a", 0.0033, -0.0003, 0.0001], ["C", "1a", 0.1065, 0.752, 0.2189], ["C", "1a", 0.1109, 0.691, 0.1279], ["C", "1a", 0.1426, 0.6697, 0.3344], ["C", "1a", 0.1557, 0.5483, 0.151], ["C", "1a", 0.207, 0.672, 0.6943], ["C", "1a", 0.2773, 0.1398, 0.3934], ["C", "1a", 0.296, 0.4322, 0.6957], ["C", "1a", 0.298, 0.2454, 0.4402], ["C", "1a", 0.3264, 0.4931, 0.8714], ["C", "1a", 0.3629, 0.297, 0.7518], ["C", "1a", 0.3904, 0.3591, 0.931], ["C", "1a", 0.3809, 0.7441, 0.6559], ["C", "1a", 0.401, 0.8512, 0.7014], ["C", "1a", 0.4111, 0.2592, 0.8708], ["C", "1a", 0.4153, 0.1047, 0.3097], ["C", "1a", 0.4575, 0.3107, 0.4046], ["C", "1a", 0.5201, 0.7051, 0.5733], ["C", "1a", 0.5534, 0.9234, 0.6612], ["C", "1a", 0.5721, 0.1735, 0.2762], ["C", "1a", 0.5906, 0.7596, 0.1072], ["C", "1a", 0.6099, 0.6612, 0.0455], ["C", "1a", 0.6222, 0.7275, 0.2276], ["C", "1a", 0.6769, 0.7732, 0.535], ["C", "1a", 0.6631, 0.5264, 0.1074], ["C", "1a", 0.6756, 0.5917, 0.2884], ["C", "1a", 0.6873, 0.8836, 0.5779], ["C", "1a", 0.6969, 0.4908, 0.2286], ["C", "1a", 0.7659, 0.3439, 0.293], ["C", "1a", 0.8449, 0.4497, 0.8406], ["C", "1a", 0.8377, 0.3209, 0.663], ["C", "1a", 0.8899, 0.3068, 0.8676], ["C", "1a", 0.8854, 0.2428, 0.7791], ["O", "1a", 0.4987, 0.9279, 0.9368], ["O", "1a", 0.5464, 0.9885, 0.0936], ["O", "1a", 0.8121, 0.0806, 0.5357], ["O", "1a", 0.9973, 0.9048, 0.4897], ["N", "1a", 0.1715, 0.6003, 0.4293], ["N", "1a", 0.1946, 0.4308, 0.1689], ["N", "1a", 0.2802, 0.5271, 0.7557], ["N", "1a", 0.5417, 0.9015, 0.0415], ["N", "1a", 0.5916, 0.2734, 0.3248], ["N", "1a", 0.7975, 0.3844, 0.567], ["N", "1a", 0.8069, 0.5677, 0.8177], ["N", "1a", 0.8431, 0.9615, 0.5317], ["H", "1a", 0.1059, 0.7175, 0.7544], ["H", "1a", 0.1184, 0.6743, 0.6184], ["H", "1a", 0.1552, 0.0851, 0.4216], ["H", "1a", 0.1897, 0.2784, 0.5029], ["H", "1a", 0.2505, 0.4701, 0.604], ["H", "1a", 0.3043, 0.5767, 0.9122], ["H", "1a", 0.2972, 0.8794, 0.7681], ["H", "1a", 0.3746, 0.2219, 0.7025], ["H", "1a", 0.4006, 0.026, 0.2685], ["H", "1a", 0.4188, 0.3335, 0.0246], ["H", "1a", 0.4622, 0.1535, 0.9163], ["H", "1a", 0.4848, 0.3926, 0.4379], ["H", "1a", 0.5059, 0.6209, 0.5389], ["H", "1a", 0.5734, 1.0062, 0.6959], ["H", "1a", 0.592, 0.691, 0.951], ["H", "1a", 0.6087, 0.8077, 0.2715], ["H", "1a", 0.6845, 0.1509, 0.2114], ["H", "1a", 0.687, 0.4476, 0.0611], ["H", "1a", 0.7078, 0.563, 0.382], ["H", "1a", 0.7886, 0.7438, 0.4723], ["H", "1a", 0.8428, 0.3339, 0.3752], ["H", "1a", 0.8681, 0.29, 0.2384], ["S", "1a", 0.0597, 0.9259, 0.1972], ["S", "1a", 0.0653, 0.7837, 0.984], ["S", "1a", 0.9501, 0.217, 0.0112], ["S", "1a", 0.9322, 0.0689, 0.805]], "relaxed_in": "r²SCAN+rVV10", "starting_structure": "a measured one from the Crystallography Open Database"}, "ground_state": {"method": "r²SCAN+rVV10", "program": "dft", "energy_above_hull_meV_per_atom": 365}, "notes_on_the_results": {"notes": ["By their coarse meshes of k-points, the list's energies can be several meV off.", "The lowest orders that were compared lie within 1 meV per magnetic atom of each other, so in this method the crystal would order only below about 10 K, if at all, unless other pairs of spins couple more strongly.", "Its volume ends 6% smaller than in the measured structure from which it began. The calculation leaves out thermal and zero-point expansion.", "The magnetic order is undecided, since the lowest states are too close to rank with confidence. One of them has opposed spins and no net moment, and the values are for another.", "No state is clearly lower than this one, of those found from nine collinear starts. The list's distances and energies, per Cu, are from rougher runs with fewer k-points, on the structure relaxed from parallel spins. With the full k-points, and relaxed only where that promised a gain, the best other state lies 0.3 meV per Cu lower. That is so slight that parallel spins are shown by convention. The gap depends on the order: in r²SCAN+rVV10 and on the same k-points, another state, with opposed spins and no net moment, has a gap that is 0.08 eV wider. The list leaves out further states, from −0.2 up."]}}